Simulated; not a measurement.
{"material": "amorphous Sn₅₅In₃₅Ga₁₀ oxide", "family": "amorphous oxide semiconductors", "design": {"base": "Sn", "second": "In", "second_percent": 35, "third": "Ga", "third_percent": 10, "fourth": null, "fourth_percent": 0}, "nominal_atomic_percent": {"Ga": 3.6, "In": 12.61, "O": 63.96, "Sn": 19.82}, "method": "One cell of this glass, which learned potentials quenched from the melt and DFT then relaxed. One cell's values scatter about the glass's. Springs kept the hot anions from pairing. So fast a quench leaves more disorder than a real glass has, and the composition may really crystallise or unmix. VASP then calculated the cells in r²SCAN+rVV10 at one k-point, without spin. A cell counts as relaxed if no force is over 0.15 eV/Å. A learned potential proposes how the ions follow a strain or a field, and directions in which it slides are pinned. That can leave one cell's modulus a fifth too high. The moduli are Voigt's averages, an upper bound. Neighbours are counted within 1.32 times the cation's usual distance to its three nearest anions, and their means are over the cations. The mean bond length averages each kind of bond's median. The formation energy is from the elements' crystals and molecules, whose runs had their own cutoff and k-meshes, with no correction. The electrons' responses are plain r²SCAN's. ε∞ is from our DFT code, by perturbation theory on a 3×3×3 mesh, with the cells as VASP had relaxed them. The ions' part of κ is VASP's, with Born charges from a finite field at one k-point. The spectrum is VASP's, of independent electrons on a 3×3×3 mesh, with the empty bands raised by HSE06's shift. Tauc's line is fitted where α is 30,000 to 200,000 per cm, and no gap is given where it ends well below the cells' lowest transitions. The index is at 633 nm, from our DFT code's ε∞, with that spectrum's dispersion.", "check_against_measurements": {"summary": "Against measurements on dense films and bulk glasses of oxides and oxynitrides, this method's mean error, and its root-mean-square error in a change, were: density 1% low and 5% (45 cases); Young's modulus 18% low and 21% (29 cases); index 1% high and 3% (34 cases); dielectric constant κ 3% low and 37% (76 cases); Tauc gap 13% low and 23% (31 cases, and 1 with no value). Over amorphous materials of all sorts, they were 1% high and 2% for 50 bond lengths, and 1% high and 13% for 53 coordination numbers. No formation energy or thermal conductivity was compared. Those cases had ε∞ from VASP's finite field at one k-point, so the index and κ with our DFT code's ε∞ haven't been compared with measurements.", "properties": {"density": {"bar": "met", "least_change_taken_as_resolved": "12%"}, "Young's modulus": {"bar": "missed, with an error in a change of 21% (23% among films), against a bar of 11% and 64% for predicting no change", "least_change_taken_as_resolved": "26%"}, "refractive index": {"bar": "missed, with an error in a change of 4.1% among films, against a bar of 3.5% and 19% for predicting no change", "least_change_taken_as_resolved": "7%"}, "dielectric constant κ": {"bar": "missed, with an error in a change of 37% (45% among films), against a bar of 15% and 90% for predicting no change", "least_change_taken_as_resolved": "57%"}, "mean bond length": {"bar": "missed, with an error in a change of 2.7% among films, against a bar of 2% and 22% for predicting no change", "least_change_taken_as_resolved": "4%"}, "mean coordination number": {"bar": "missed, with an error in a change of 13% (15% among films), against a bar of 10% and 69% for predicting no change", "least_change_taken_as_resolved": "17%"}}}, "atoms_in_the_cell": {"Ga": 3, "In": 13, "O": 64, "Sn": 20}, "density_g_per_cm3": 6.509, "youngs_modulus_gpa": 124.461, "mean_coordination": 5.667, "mean_bond_length_angstrom": 2.083, "formation_energy_ev_per_atom": -1.781, "static_dielectric_constant": 15.083, "refractive_index": 2.125, "bulk_modulus_gpa": 99.669, "shear_modulus_gpa": 48.171, "electronic_dielectric_constant": 4.282, "hse06_gap_between_levels_at_gamma_ev": 2.392, "failures": [], "structure_from_the_learned_potential": {"cubic_cell_side_angstrom": 10.91, "positions_angstrom": {"Ga": [[7.523, 8.576, 0.032], [10.579, 4.475, 8.338], [9.609, 6.588, 6.467]], "In": [[8.111, 6.321, 2.51], [4.824, 6.128, 6.548], [2.27, 9.207, 3.579], [10.429, 1.382, 2.003], [8.604, 9.03, 4.597], [6.264, 0.772, 6.036], [2.613, 0.772, 7.38], [4.598, 3.743, 1.338], [10.585, 1.461, 8.684], [7.886, 3.875, 10.786], [9.58, 3.605, 4.628], [0.304, 3.997, 0.523], [8.946, 9.41, 7.751]], "O": [[8.84, 0.039, 2.162], [10.314, 1.808, 4.038], [8.083, 5.93, 0.485], [4.417, 10.872, 6.817], [5.89, 7.703, 0.042], [6.222, 4.61, 5.991], [1.214, 2.351, 1.352], [0.197, 9.12, 8.274], [9.325, 3.079, 8.103], [0.647, 4.489, 4.576], [3.132, 2.832, 7.446], [2.683, 9.581, 8.343], [6.769, 10.107, 7.653], [10.189, 6.338, 8.211], [0.374, 7.18, 5.846], [9.418, 2.892, 0.993], [7.302, 4.898, 8.829], [1.663, 9.859, 5.621], [3.231, 5.521, 1.79], [1.585, 0.28, 3.278], [3.566, 2.918, 10.43], [8.11, 4.464, 3.447], [10.466, 9.59, 3.726], [6.907, 1.931, 10.662], [9.573, 6.911, 3.89], [7.759, 2.513, 5.423], [5.08, 2.024, 4.702], [3.566, 5.017, 5.178], [5.189, 7.326, 4.701], [9.449, 10.467, 5.959], [0.772, 3.141, 9.362], [8.329, 8.081, 9.363], [1.787, 5.234, 10.388], [1.637, 0.686, 9.479], [7.303, 8.147, 3.077], [6.517, 2.456, 2.348], [2.237, 2.026, 5.049], [7.427, 10.357, 10.853], [5.762, 7.419, 8.074], [9.003, 8.064, 1.057], [0.416, 5.669, 1.874], [3.809, 1.888, 1.916], [4.013, 10.242, 4.103], [9.862, 4.806, 10.105], [5.39, 4.801, 3.034], [5.85, 4.686, 0.098], [2.824, 10.367, 0.63], [6.554, 1.985, 7.784], [5.652, 10.288, 1.848], [0.41, 7.735, 10.604], [9.144, 4.829, 6.253], [0.639, 1.237, 6.857], [5.031, 10.205, 9.69], [6.825, 10.242, 4.647], [3.476, 7.78, 6.836], [0.118, 10.521, 0.423], [1.37, 4.798, 7.436], [4.161, 8.17, 2.346], [8.402, 7.912, 6.362], [4.229, 5.295, 8.538], [2.34, 7.157, 4.136], [2.989, 8.022, 10.589], [8.967, 0.274, 8.88], [1.117, 8.187, 2.132]], "Sn": [[1.425, 9.521, 9.993], [2.67, 4.068, 8.986], [2.569, 1.391, 0.3], [5.593, 9.064, 3.6], [4.486, 9.177, 0.506], [4.022, 6.223, 3.497], [4.747, 9.197, 7.901], [9.601, 6.772, 10.127], [5.798, 6.059, 9.592], [10.318, 9.292, 1.776], [7.588, 3.695, 7.204], [6.43, 3.497, 4.164], [1.571, 8.372, 6.953], [1.886, 6.725, 0.798], [0.2, 0.291, 5.08], [2.151, 3.816, 5.861], [3.457, 1.212, 3.747], [7.1, 0.785, 1.471], [6.949, 0.55, 9.186], [0.544, 6.38, 3.83]]}}, "structure_relaxed_by_dft": {"cubic_cell_side_angstrom": 10.917, "positions_angstrom": {"Ga": [[7.529, 8.569, 0.049], [10.586, 4.481, 8.342], [9.608, 6.595, 6.462]], "In": [[8.113, 6.325, 2.504], [4.837, 6.139, 6.556], [2.267, 9.212, 3.577], [10.436, 1.388, 2.009], [8.603, 9.04, 4.601], [6.276, 0.775, 6.047], [2.617, 0.776, 7.385], [4.581, 3.752, 1.335], [10.593, 1.458, 8.684], [7.887, 3.878, 10.8], [9.581, 3.606, 4.633], [0.307, 4.0, 0.519], [8.952, 9.419, 7.76]], "O": [[8.85, 0.033, 2.175], [10.316, 1.808, 4.043], [8.06, 5.949, 0.466], [4.423, 10.885, 6.822], [5.882, 7.71, 0.037], [6.219, 4.603, 6.004], [1.211, 2.348, 1.345], [0.201, 9.135, 8.275], [9.327, 3.078, 8.114], [0.643, 4.495, 4.59], [3.14, 2.836, 7.447], [2.697, 9.576, 8.357], [6.775, 10.109, 7.665], [10.2, 6.35, 8.212], [0.372, 7.195, 5.84], [9.422, 2.901, 1.003], [7.31, 4.9, 8.836], [1.662, 9.865, 5.629], [3.228, 5.53, 1.795], [1.581, 0.282, 3.282], [3.569, 2.91, 10.432], [8.109, 4.474, 3.455], [10.476, 9.586, 3.743], [6.922, 1.93, 10.676], [9.569, 6.911, 3.893], [7.762, 2.509, 5.429], [5.09, 2.018, 4.701], [3.57, 5.028, 5.178], [5.212, 7.33, 4.697], [9.452, 10.482, 5.972], [0.776, 3.141, 9.367], [8.331, 8.093, 9.366], [1.803, 5.23, 10.399], [1.637, 0.684, 9.485], [7.31, 8.171, 3.041], [6.528, 2.458, 2.352], [2.245, 2.045, 5.035], [7.433, 10.357, 10.873], [5.766, 7.429, 8.087], [9.041, 8.059, 1.047], [0.417, 5.67, 1.88], [3.803, 1.892, 1.922], [4.013, 10.24, 4.11], [9.871, 4.817, 10.121], [5.383, 4.8, 3.038], [5.844, 4.676, 0.094], [2.826, 10.37, 0.635], [6.565, 1.982, 7.804], [5.642, 10.309, 1.855], [0.426, 7.726, 10.582], [9.147, 4.827, 6.261], [0.643, 1.251, 6.852], [5.038, 10.217, 9.703], [6.823, 10.241, 4.662], [3.489, 7.791, 6.82], [0.122, 10.524, 0.421], [1.375, 4.803, 7.439], [4.168, 8.17, 2.345], [8.398, 7.927, 6.364], [4.231, 5.31, 8.554], [2.339, 7.161, 4.128], [2.997, 8.026, 10.6], [8.971, 0.276, 8.896], [1.113, 8.197, 2.121]], "Sn": [[1.424, 9.521, 9.997], [2.679, 4.069, 8.99], [2.569, 1.386, 0.3], [5.598, 9.071, 3.598], [4.488, 9.185, 0.509], [4.029, 6.233, 3.5], [4.757, 9.21, 7.91], [9.61, 6.783, 10.124], [5.814, 6.063, 9.604], [10.323, 9.31, 1.79], [7.589, 3.689, 7.214], [6.429, 3.498, 4.166], [1.578, 8.373, 6.957], [1.887, 6.729, 0.794], [0.195, 0.289, 5.085], [2.16, 3.824, 5.863], [3.465, 1.208, 3.752], [7.108, 0.784, 1.48], [6.956, 0.542, 9.203], [0.537, 6.381, 3.833]]}}, "run_times": ["r²SCAN response to a field in our DFT code, 4 runs (97 to 100 atoms): 28 to 35 s each on one H100."]}